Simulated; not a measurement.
{"film": "amorphous InGaZnO₄ of low density (4.75 g/cm³)", "defect": "two H in an oxygen vacancy", "method": "Plane-wave PAW DFT in VASP 6.6.1, with the potentials In_d, Ga_d_GW, Zn, O and H, at 450 eV, in a periodic amorphous cell of about 72 metal atoms, made self-consistent at the one k-point (¼, ¼, ¼). Each run begins with a rough one in PBEsol, which in a charged cell gives a BRMIX warning, as it starts from neutral atoms. Every run is a single point at a structure that r²SCAN relaxed in our DFT code, in a cell that a learned potential had quenched. A defect's structure is a minimum from a search about one site. It needn't be the lowest there, nor its charge the stable one. The cell has one defect for about 100 O, and a uniform background cancels any charge. Its O are matched to the perfect film's by the least movement, which also names any vacant site, and a distance from the defect is from the nearest of that site and its H. r²SCAN and LAK are meta-GGAs, and HSE06 is a screened hybrid. A shift is a core electron's binding energy, as XPS sees it, less its element's mean in the perfect cell. An initial-state shift has no hole, and is that of the depth of r²SCAN's 1s level, for the metals too. A shift with the hole comes from the cost in total energy of taking an electron from one atom's O 1s, In 3d, Ga 2p or Zn 2p shell and out of the cell, while the valence electrons relax, without spin, and the atoms and the other core electrons are held. That cost less the 1s level's depth is set against its mean over eight O, or two atoms of that metal, drawn at random from the perfect cell, and the difference is added to the initial-state shift. A defect's cell is aligned with the perfect one on the levels of the half of the atoms that lie furthest from the defect. The atoms described are any hydroxyl's O, the nearest metal to any H on metal and, where electrons are trapped, the nearby metal or pair of metals whose spheres gain most s electrons in r²SCAN. Beside an H, those must also match the metals that hold the electrons in our DFT code. If that leaves no O or no metal, the most changed one is added, which is that within 4 Å whose 1s level the defect moves most, up or down. In, Ga and Zn count as bonded to O within 2.65, 2.35 and 2.5 Å, and to H within 2.45, 2.2 and 2.25, and H to O within 1.3.", "film's_making": "The film is modelled by 8 cubic, periodic and stoichiometric cells of 168 atoms, with no surface and no hydrogen of their own. A learned potential cooled each from a melt, at 10 K/ps from 1,900 to 700 K, in a swollen box that it then released, which left it less dense, with wider voids. r²SCAN relaxed the cells to zero pressure, though a cube keeps a shear stress of about 1 GPa, and aged them: it put a vacancy (neutral, and +2) or a proton at each O, or a hydride beside each metal atom, relaxed, undid that and relaxed again, and kept any form that was over 0.04 eV lower with no O–O or metal–metal bond. A wider search can still find lower ones. A sputtered or ALD film isn't made so, and its structure may differ.", "known_errors": "An initial-state shift can have the wrong sign beside a defect: in our first 450 or so defects, r²SCAN's hole added 0.4 to 1.0 eV at a hydroxyl, and took 0.3 to 1.0 eV from a metal with trapped electrons, 0.2 ± 0.1 from a hydride's metal and 0.1 ± 0.2 from an O beside a vacancy. Beside a charged defect that was alone, with no free carriers, the shifts would be roughly 0.2 eV higher for each positive charge and lower for each negative one, which can be 100% of them, and that isn't added. The few drawn atoms leave the zero of the shifts with a hole unsure by about 0.04 eV, or 8% of a shift of 0.5 eV. In five defects' cells, a cutoff of 600 eV or four k-points moved r²SCAN's shifts by at most 0.01 eV, or 2% of their mean size. Between gases, such shifts were within about 5% of those of PySCF with all electrons, though each metal had only two or three gases. No larger cell was tried, and no second code has repeated a film.", "lab_check": "Against hydroxyls' measured O 1s shifts in eight crystalline hydroxides and oxyhydroxides, r²SCAN's were 14% (0.16 eV) off on average, mostly too small, which passes our bar of 25%. LAK's and HSE06's were 12% off. In amorphous InGaZnO₄, ZnGa₂O₄ and ZnAl₂O₄, seven separations of O 1s from a metal's line, less the same in that metal's own oxide, were 92% (0.23 eV) off in r²SCAN, which misses that bar, though the sources themselves scatter by 0.1 to 0.3 eV. The shifts of metal–metal bonds in GaSe and InSe had the right sign and were 33% too small, but are too few for a test. No shift at a vacancy or a hydride was checked.", "series": "XPS shifts: pairs of H in oxygen vacancies in amorphous InGaZnO₄ of low density (4.75 g/cm³)", "cell": {"name": "cell 3, site 119, from a later search", "atoms_with_no_defect": "In24 Ga24 Zn24 O96", "side_Å": 13.65, "film's_density_g/cm³": 4.75}, "charge": "0", "hydrogen_is": "two H on metals", "metals_about_the_vacant_site_in_the_perfect_film": "InZn3", "atoms_within_4_Å_of_the_defect_or_described_below,_by_their_numbers_in_this_cell,_xyz_in_Å": "the vacant site: 2.35 1.60 3.35; H 167: 0.00 0.00 0.00; H 168: 1.96 1.49 3.24; Ga 46: -1.01 -1.26 0.19; Zn 69: 2.19 2.60 1.81; Zn 55: 1.03 2.66 4.35; Zn 54: 1.72 0.69 -0.45; In 8: 2.89 -0.24 3.16; O 90: 4.03 2.97 2.14; O 83: 2.11 -0.91 -1.33; O 163: 2.23 2.65 5.80; O 85: 0.95 3.92 2.60; O 129: 3.10 0.40 1.01; O 144: 0.70 -0.87 3.90; O 74: -2.72 -0.60 -0.08; O 155: -0.62 -2.50 -1.09; O 112: -0.85 -1.85 1.92; Zn 58: 0.51 -1.46 -2.40; O 118: 3.19 -0.34 5.28; O 76: 1.51 2.46 0.01; O 75: -0.81 2.29 3.97; Zn 59: 5.13 3.07 3.72; Zn 70: 3.71 1.38 6.21; O 78: 5.01 -0.08 2.86; O 149: -2.15 2.12 1.08; Ga 43: -3.10 0.57 1.25; Zn 71: 3.00 -1.57 0.37; In 17: 5.04 1.24 1.20; Zn 63: 1.27 -0.86 5.75; O 138: 5.37 2.23 5.35; Ga 42: 0.72 -2.39 2.70; O 117: -0.71 -0.72 -3.62; O 115: 2.44 -2.09 2.13; In 11: -1.13 3.53 2.32", "about_this_form": ["The film doesn't go back once this defect is undone, so its changes include a lasting rearrangement."], "atoms": [{"line": "O 1s of atom 117", "is": "the most changed O within 4 Å", "neighbours_(and_how_many_O_each_metal_has)": "Ga at 1.83 Å (4 O), Zn at 1.88 Å (4 O), In at 2.26 Å (5 O)", "from_the_defect_Å": 3.76, "in_the_perfect_film": "Ga at 1.87 Å (4 O), Zn at 1.89 Å (4 O), In at 2.14 Å (5 O)", "moved_from_there_Å": 1.03, "initial-state_shift_in_r²SCAN_eV": -0.92, "of_which_the_change_from_the_perfect_film_eV": -0.99, "shift_with_the_hole_eV": {"r²SCAN": -0.86, "LAK": -0.86, "HSE06": -0.89}}, {"line": "Ga 2p of atom 46", "is": "the nearest metal to an H on metal", "neighbours": "O at 1.83, 1.83 and 1.85 Å; H at 1.62 Å; nearest metal Ga at 2.97 Å", "from_the_defect_Å": 1.62, "in_the_perfect_film": "O at 1.82, 1.83, 1.83 and 1.84 Å; nearest metal Zn at 2.73 Å", "moved_from_there_Å": 0.09, "initial-state_shift_in_r²SCAN_eV": 0.23, "of_which_the_change_from_the_perfect_film_eV": 0.6, "shift_with_the_hole_eV": {"r²SCAN": 0.07, "LAK": 0.06, "HSE06": 0.09}}, {"line": "Zn 2p of atom 69", "is": "the nearest metal to an H on metal", "neighbours": "O at 1.90, 1.93 and 1.97 Å; H at 1.82 Å; nearest metal Zn at 2.80 Å", "from_the_defect_Å": 1.82, "in_the_perfect_film": "O at 1.90, 1.93, 1.96 and 2.00 Å; nearest metal Zn at 2.89 Å", "moved_from_there_Å": 0.19, "initial-state_shift_in_r²SCAN_eV": 0.45, "of_which_the_change_from_the_perfect_film_eV": 0.86, "shift_with_the_hole_eV": {"r²SCAN": 0.15, "LAK": 0.16, "HSE06": 0.15}}], "other_atoms_within_4_Å": {"columns": "the atom (and its neighbours), its distance from the defect in Å, its initial-state shift in r²SCAN, and the change in that from the perfect film, in eV", "rows": ["Zn 55 (3 O and 1 H, was 4 O) 1.87 0.94 0.72", "Zn 54 (3 O and 1 H, was 4 O) 1.90 0.82 0.96", "In 8 (5 O and 1 H, was 6 O) 1.93 0.55 0.27", "O 90 (In2Zn2) 2.48 0.12 0.33", "O 83 (InZn3, was GaZn2) 2.66 0.10 0.76", "O 163 (GaZn2) 2.67 0.04 0.27", "O 85 (In2Zn2) 2.70 0.30 0.33", "O 129 (In2Zn2) 2.73 0.05 0.20", "O 144 (In2GaZn) 2.75 0.24 -0.10", "O 74 (Ga2Zn) 2.79 0.38 0.27", "O 155 (Ga2Zn) 2.80 0.26 0.31", "O 112 (InGa2) 2.80 0.03 -0.13", "Zn 58 (4 O) 2.86 -0.40 -0.13", "O 118 (In2Zn2) 2.86 0.26 0.16", "O 76 (GaZn2) 2.88 0.37 0.50", "O 75 (InGaZn) 2.98 0.13 0.02", "Zn 59 (3 O, was 4 O) 3.16 0.97 0.34", "Zn 70 (4 O) 3.17 -0.07 -0.05", "O 78 (In2Ga, was In2GaZn) 3.18 0.01 -0.12", "O 149 (InGa2) 3.21 0.44 0.10", "Ga 43 (4 O) 3.39 0.12 0.17", "Zn 71 (4 O) 3.41 0.32 0.11", "In 17 (5 O) 3.46 0.26 0.09", "Zn 63 (4 O) 3.51 -0.23 -0.03", "O 138 (Zn4) 3.68 0.18 0.16", "Ga 42 (4 O) 3.68 -0.04 -0.12", "O 115 (InGaZn) 3.77 0.34 -0.14", "In 11 (5 O) 3.82 0.27 0.11"]}, "initial-state_shifts_in_r²SCAN_of_the_cell's_95_O": {"mean_change_from_the_perfect_film_of_the_17_within_4_Å_eV": 0.11, "greatest_eV": {"here": 0.72, "at_the_same_sites_in_the_perfect_film": 0.85}, "number_over_+0.8_eV": {"here": 0, "at_the_same_sites_in_the_perfect_film": 1}}, "mean_seconds_for_one_hole_on_16_vCPUs,_with_the_last_two_starting_from_r²SCAN's_orbitals": {"the start in PBEsol": 336, "r²SCAN": 536, "LAK": 643, "HSE06": 2474}, "run_times": ["r²SCAN ground state, with core levels and field gradients, in VASP, 2 runs (168 to 169 atoms): 928 to 1,193 s each on 16 vCPUs (AMD EPYC, Intel Xeon).", "single points with a core hole in r²SCAN, then LAK, then HSE06, in VASP, 3 runs (169 atoms): 3,765 to 4,231 s each on 16 vCPUs (AMD EPYC, Intel Xeon).", "LAK ground state, with core levels and field gradients, in VASP (169 atoms): 760 s on 16 vCPUs (Intel Xeon).", "HSE06 ground state, with core levels and field gradients, in VASP (169 atoms): 2,807 s on 16 vCPUs (AMD EPYC)."]}